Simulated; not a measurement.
{"formula": "Co21B6Sb2", "space_group": "Fm-3m", "property": "Mössbauer parameters", "of": {"nucleus": "121Sb"}, "method": {"name": "r²SCAN", "program": "dft", "known_error": "In our tests its isomer shifts missed 16 measured ones by 0.5 mm/s on average, and its quadrupole couplings missed 83 measured ones of various elements, three of them Sb's, by 10% in the median."}, "notes": ["The parameters are for atoms at rest. Velocities are for the γ ray of 37.13 keV.", "The hyperfine field rests on the calculated magnetic order, leaves out its orbital and dipolar parts, and isn't given as a value. At Sb in Pd₂MnSb it was 15% too large (Phys. Rev. C 13, OSTI 7362589).", "The isomer shift is against InSb, from the density at the nucleus by a straight line that is fitted to the measured shifts of 16 sites. In our tests that line put InSb itself at +0.47 mm/s, and not at zero. How well it ranks similar crystals hasn't been tested.", "The values leave out spin–orbit coupling.", "The remaining notes are on the crystal's structure and ground state.", "r²SCAN puts the magnetic metals Cr, Fe and Co too low in energy beside many of their compounds, so one that has been made can seem unstable, most of all where that element is among its competing phases.", "r²SCAN can give a metal moments that are too large, or that the real one lacks, and can choose the wrong order."], "structure": {"cell": {"a": 10.501}, "sites": [["Co", "4a", 0, 0, 0], ["Co", "32f", 0.3837, 0.3837, 0.3837], ["Co", "48h", 0, 0.1695, 0.1695], ["B", "24e", 0.2771, 0, 0], ["Sb", "8c", 0.25, 0.25, 0.25]], "relaxed_in": "r²SCAN", "starting_structure": "a measured one from the Crystallography Open Database"}, "values": {"sites": {"Sb": {"isomer_shift_mm_per_s": 3.11, "quadrupole_coupling_mm_per_s": 0, "contact_hyperfine_field_T": null}}}, "ground_state": {"method": "r²SCAN", "program": "dft", "energy_above_hull_meV_per_atom": 49, "magnetic_order": "ferromagnetic"}, "notes_on_the_results": {"notes": ["At Sb the calculation gives a contact hyperfine field of +40.6 T, counted as positive along the crystal's net spin moment.", "By Löwdin's projections, Sb's valence shell holds 1.54 s and 3.56 p electrons. These counts move charge from anions to cations, so they compare only between sites with like neighbours, and to about 0.03 electron. In a few test crystals an s electron was worth about −19 mm/s of shift, and a p electron +1."]}, "run_times": {"this_property": ["r²SCAN single point with electric field gradients, 2 runs (29 atoms, spin-polarised): 53 s (6×6×6 k-mesh) and 56 s (7×7×7 k-mesh) on 16 vCPUs (AMD EPYC).", "r²SCAN single point (29 atoms, 7×7×7 k-mesh, spin-polarised): 62 s on 16 vCPUs (AMD EPYC).", "Together these used 46 vCPU-minutes."]}}